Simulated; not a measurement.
{"formula": "LiTcF5", "space_group": "C2/c", "property": "magnetic ordering temperature, exchange couplings and magnons", "method": {"name": "r²SCAN fit to collinear orders' energies, with a classical Monte Carlo", "program": "The DFT code and UppASD 6.0.2", "known_error": "On insulators in our tests, it came within a quarter of the measured ordering temperature for 8 of 17, and was mostly too high."}, "notes": ["These values belong to the calculated collinear order, which may well not be the real one, and another order would have others.", "The couplings are from the energies of collinear orders, with the relaxed crystal held. 16 runs were made, in cells of up to 28 atoms. The k-meshes have 30 to 63 points.", "The Curie–Weiss temperature is much rougher than an ordering temperature, and can have the wrong sign where couplings compete.", "A coupling's neighbours are the number of such pairs that an atom of its first site has, on average.", "With the same couplings, quantum spins S would have mean-field and Curie–Weiss temperatures (S + 1)/S times as large as these classical ones.", "The remaining notes are on the crystal's structure and ground state.", "r²SCAN can choose the wrong magnetic order, or give one to a crystal that really has none."], "caution": "Some of these results are doubtful; see the notes after them.", "structure": {"cell": {"a": 8.094, "b": 7.029, "c": 7.651, "beta": 118.65}, "sites": [["Li", "4e", 0, 0.4291, 0.25], ["Tc", "4a", 0, 0, 0], ["F", "4e", 0, 0.9214, 0.25], ["F", "8f", 0.0394, 0.2604, 0.4555], ["F", "8f", 0.2338, 0.4559, 0.8533]], "relaxed_in": "r²SCAN", "starting_structure": "a calculated one from the Alexandria database"}, "values": {"neel_temperature_K": null, "mean_field_temperature_K": 77, "curie_weiss_temperature_K": -77, "model_keeps_the_order": true, "magnon_bandwidth_meV": 13, "fastest_magnon_speed_km_per_s": 7.7, "mean_spins_with_what_they_induce_μB": {"Tc": 3.0}, "chief_couplings": [{"pair": "Tc–Tc", "distance_Å": 3.83, "neighbours": 2, "spins": "opposed", "J_meV": -9.9}]}, "ground_state": {"method": "r²SCAN", "program": "dft", "energy_above_hull_meV_per_atom": 19, "magnetic_order": "antiferromagnetic"}, "notes_on_the_results": {"notes": ["They are fitted to E = −Σ J e·e over pairs of unit vectors, so a positive J favours parallel spins. There are 7 couplings, out to 7.6 Å, which take in those of longer bonds. Of the couplings, 6 are too small to tell from none, and taken as none. The fit has no separate term for one bond within that reach, at 7.59 Å, so its coupling is either missing or taken in by others. The fit misses the energies by 0.10 meV per spin, where those energies span 20 meV per spin.", "All of one atom's couplings add up to: Tc +19.9 meV. In such a sum each counts as positive where it favours this order. In the model, parallel spins lie 20 meV per spin above this order, with the structure held.", "In the model this order is stable against every small turn, so no spiral, canting or other order lies lower.", "In a classical Monte Carlo (UppASD) it orders at 2.5 K, against 77 K in mean field. Its couplings of over a twentieth of the strongest join the spins only into chains. The Monte Carlo's figure then rests on what little holds the order together, and on the shape of the sample that was simulated, so it isn't given as a value. Whether and where the real crystal orders would also depend on quantum fluctuations and on the anisotropy, which is left out.", "The magnons are from linear spin-wave theory without anisotropy. The long waves' speed in the slowest direction couldn't be settled.", "The remaining notes are on the crystal's structure and ground state.", "Without a U, the gap in r²SCAN of a compound with moments on an open d shell can be several times too narrow."]}, "run_times": {"this_property": ["r²SCAN single point, 15 runs (spin-polarised): from 5 s (28 atoms, 36 k-points) to 20 s (28 atoms, 30 k-points) on 16 vCPUs, summing to 2.7 min.", "r²SCAN single point (14 atoms, 63 k-points, spin-polarised): 11 s on 4 vCPUs (AMD EPYC).", "UppASD, classical Heisenberg Monte Carlo temperature scan with the model's ground state and spin waves (2 spins and 2 couplings per cell, supercells of some thousands of spins): 29 s on 16 vCPUs (AMD EPYC).", "Together these used 52 vCPU-minutes."]}}